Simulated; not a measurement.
{"formula": "YFe2", "space_group": "Fd-3m", "property": "relaxed structure and ground state", "method": {"name": "r²SCAN", "program": "VASP 6.6.1", "in_general": "The crystal is relaxed with density functional theory in VASP, a plane-wave PAW code, using r²SCAN, a meta-GGA functional, with spin. DFT starts from a learned potential's guess (PET-MAD or PET-OMat) where that lies near the starting structure, and from the starting structure too where the guess goes far. A few collinear magnetic orders are tried wherever a moment survives, and the relaxation keeps the starting symmetry unless such an order lowers it. All this is at 0 K, for perfectly ordered crystals, without zero-point energy, spin–orbit coupling, a Hubbard U or long-range dispersion forces. VASP gives the energies, forces and stresses, and our own optimiser moves the atoms and the cell, with the stress corrected for the finite cutoff.", "caveats": ["In our tests r²SCAN made most magnetic metals' net moments too large, a few by over half. A weak moment can be several times too large, and even a large one may not be real.", "r²SCAN puts the magnetic metals Cr, Fe and Co too low in energy beside many of their compounds, so one that has been made can seem unstable, most of all where that element is among its competing phases. In our tests, the formation energies of CoSb, Co₂P, Zr₂Co, HfCo₂, FeGe, FeSi and Cr₃Si lay about 0.1 to 0.2 eV per atom above measured ones, but those of Pt's alloys with Cr or Fe (CrPt₃, FePt, FePt₃ and Fe₃Pt) lay about as far below."]}, "notes": ["r²SCAN puts the magnetic metals Cr, Fe and Co too low in energy beside many of their compounds, so one that has been made can seem unstable, most of all where that element is among its competing phases. In our tests, the formation energies of CoSb, Co₂P, Zr₂Co, HfCo₂, FeGe, FeSi and Cr₃Si lay about 0.1 to 0.2 eV per atom above measured ones, but those of Pt's alloys with Cr or Fe (CrPt₃, FePt, FePt₃ and Fe₃Pt) lay about as far below.", "In our tests r²SCAN made most magnetic metals' net moments too large, a few by over half. A weak moment can be several times too large, and even a large one may not be real."], "structure": {"origin_choice": 2, "cell": {"a": 7.351}, "sites": [["Y", "8a", 0.125, 0.125, 0.125], ["Fe", "16d", 0.5, 0.5, 0.5]], "relaxed_in": "r²SCAN", "starting_structure": "a calculated one from the Materials Project", "before_relaxation": {"space_group": "Fd-3m", "origin_choice": 2, "cell": {"a": 7.349}, "sites": [["Y", "8a", 0.125, 0.125, 0.125], ["Fe", "16d", 0.5, 0.5, 0.5]]}}, "values": {"volume_Å3_per_atom": 16.55, "density_g_per_cm3": 6.71, "formation_energy_eV_per_atom": 0.047, "cohesive_energy_eV_per_atom": 4.44, "band_gap_eV": 0.0, "magnetic_order": "ferrimagnetic", "net_spin_moment_μB_per_formula_unit": 3.65, "largest_atomic_spin_moment_μB": 2.56}, "notes_on_the_results": {"notes": ["Relaxed YFe₂: space group Fd-3m, 6 atoms in the primitive cell, 16.55 Å³ per atom, 6.71 g/cm³", "Neighbours: Y has 12 Fe at 3.05 Å and 4 Y at 3.18 Å. Fe has 6 Fe at 2.60 Å and 6 Y at 3.05 Å [icosahedron].", "Formation energy: 0.047 eV per atom, from hcp Y (space group P6_3/mmc, ferromagnetic in r²SCAN, unlike the real metal; the moments lower it by about 40 meV per atom) and ferromagnetic bcc Fe (space group Im-3m).", "Cohesive energy: 4.44 eV per atom, from free atoms. The elements' own are Y 4.13, Fe 4.66. These all leave out spin–orbit coupling, which usually lowers a free atom's energy more than a bound one's, and so would probably lower the crystal's cohesive energy by up to about 0.05 eV per atom.", "Magnetism: ferrimagnetic, with a net moment of 3.65 μB per formula unit (μ₀M = 0.857 T). The moments within atomic spheres, whose radii are about 0.4 of each atom's shortest bond and so grow with it, are Y −0.56, Fe 2.56 μB.", "This is the lowest state found from seven collinear starts. On the structure relaxed from parallel spins, rougher runs with fewer k-points give the states these energies in meV per Fe, by the share of Fe–Fe pairs that are opposed: parallel on Fe with Y opposed, 0; 1/4 at 2.61 Å and half at 4.52 Å, +115; 1/3 at 2.61 Å and 2/3 at 4.52 Å, +153; 2/3 at 2.61 Å and 1/3 at 4.52 Å, +289. With each relaxed and with the full k-points, the best other state whose large spins aren't parallel lies 76 meV per Fe higher. The list leaves out further states, from +316 up.", "Band gap (r²SCAN): none, so it is a metal. The density of states at the Fermi level, averaged over about 0.1 eV, is 1.14 per eV per atom. Its spin polarisation is 75%, in favour of the minority spin."]}, "run_times": {"this_calculation": ["VASP, r²SCAN single point, 9 runs: from 98 s (6 atoms, 4×4×4 k-mesh, spin-polarised, light settings) to 25 min (12 atoms, 108 k-points, spin-polarised, light settings) on 4 vCPUs (AMD EPYC), summing to 1.7 h.", "VASP, r²SCAN single point (12 atoms, 256 k-points, spin-polarised): 12 min on 16 vCPUs (Intel Xeon).", "The learned potential PET-OMat, finite-difference Hessian to precondition DFT's relaxation, 4 runs: from 8 s to 12 s (both of those: 6 atoms) on 4 vCPUs (AMD EPYC), summing to 41 s.", "VASP, r²SCAN relaxation, 4 runs (spin-polarised): from 5.6 min (6 atoms, 6×6×6 k-mesh, 4 steps) to 78 min (12 atoms, 96 k-points, 5 steps) on 16 vCPUs, summing to 1.9 h.", "VASP, r²SCAN single point with band energies (6 atoms, 8×8×8 k-mesh, bands at 51 k-points, spin-polarised): 4.3 min on 16 vCPUs (Intel Xeon).", "Together these used 42 vCPU-hours."]}}